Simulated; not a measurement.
{"material": "amorphous SiO₂/largely crystalline HfO₂ with an oxide layer of 75% Al and 25% W", "family": "dipole layers between amorphous silica and largely crystalline hafnia", "design": {"dopant": "W", "codopant": "Al", "share": 75}, "added_cations_1e14_per_cm2": {"Al": 5.44, "W": 1.81}, "method": "Learned potentials made this structure. NEP89 quenched the two films, and PET-MAD relaxed them, and then, with every mass set to 25 u, melted the middle of the stack at 5000 K, held it at 3200 K for 4.5 ps, cooled it to 1400 K in 9 ps and then to 100 K, and relaxed it. r²SCAN at 500 eV (PAW, Γ point, dipole correction) then relaxed it for up to 12 steps, towards 0.12 eV/Å. Atoms tagged 0 stayed where the potentials put them, and those tagged 2 moved as one body. The undoped stacks' and crystalline oxides' values were calculated beforehand in the DFT code, with the same PAW files. A threshold shift is the vacuum step of a blank, which is the same stack with a layer of HfO₂, less this stack's.", "check_against_measurements": "This method missed its check: for six elements, differences between mean shifts were 0.32 V off, where 0.25 was allowed and predicting no change gives 0.44. That supports a large change's direction, and not its size. The other quantities are unchecked. Measured with Al alone, in other stacks: +40 mV for each 10¹⁴/cm² (Suarez-Segovia et al., IEEE Electron Device Letters), and +0.12 V for 0.56 nm of its oxide (Zheng et al., IEEE Transactions on Electron Devices, 2022). No measured shift was compared for W.", "limits": "There is no silicon channel, gate metal or fixed charge, and the layer was put at the interface by hand. The potentials have no explicit long-range electrostatics. PET-MAD's energies favour large dipoles more than r²SCAN's do, so it probably exaggerates differences between layers. The slab's free faces can set its gap. The melt's height is fixed by an assumed volume for each oxide, which the added thickness mostly repeats.", "note": "This is one small glass. Its step scatters from glass to glass by 0.6 to 1.2 V, depending on the layer, so only the mean of many is a prediction. A state's shares are as the DFT code divides it among the atoms, and another division would give other shares.", "zero_of_the_shifts": "The blank only adds HfO₂ to HfO₂, which should shift nothing, yet its vacuum step lies 0.26 ± 0.05 V from that of the stack with no layer, for an unknown cause. So the zero of these shifts is unsure by about that much, and those from the blank were mostly more negative than the measured ones.", "threshold_shift_of_all_cells_V": {"mean": 0.065, "standard_error": 0.077, "cells": 125, "mean_from_the_stack_with_no_layer": 0.329}, "r2SCAN": {"vacuum_step_hafnia_less_silica_eV": -2.229, "slab_gap_eV": 2.963, "highest_filled_state_shares": {"O": 0.96, "Si": 0.04, "Hf": 0.0, "Al": 0.0, "W": 0.0}, "lowest_empty_state_shares": {"O": 0.38, "Si": 0.01, "Hf": 0.05, "Al": 0.01, "W": 0.54}, "threshold_shift_V": 0.61, "largest_force_left_eV_per_angstrom": 0.099, "dopants": {"Al": {"effective_coordination_number": 4.28, "oxygen_bond_angstrom": 1.804, "share_of_its_oxygens_on_Si": 0.29, "share_of_its_oxygens_on_Hf": 0.57}, "W": {"effective_coordination_number": 4.58, "oxygen_bond_angstrom": 1.838, "share_of_its_oxygens_on_Si": 0.2, "share_of_its_oxygens_on_Hf": 0.5}}, "Si_O_Si_bridges": 43, "oxygens_on_one_Si": 10, "O_O_bonds": 0}, "structure_from_the_learned_potentials": {"cell_angstrom": [10.5, 10.5, 29.0], "elements": "O O O O O O Si Si O Si Si O Si Si O O O Si O O O O O Si O Si O O O O O O Si O O Si Si Si O Si O O O O Si O O O Si O O Si Si Si O Si O O O Si O Si O O O Si O O O Si O O O Hf O Hf O O Hf O O O O O Hf Hf O O O O O O Hf O Hf O O O O Hf O O O O O O Hf Hf Hf Hf O O Hf O O O Hf Hf O O O Hf O O O Hf Hf Hf O Hf O O O Hf Hf O O Hf O O O O O Hf Al W O Al O O O Al O O O W O O O O Al O Al Al O O O", "tags": "01001011010111000000111110000110010111011001010100001110001000111111111121122112221212221211211211112221111212112222212221212222212112111211211111111111111111111111111", "positions_angstrom": [[6.141, 8.973, 7.365], [9.022, 3.561, 10.852], [9.391, 1.949, 9.125], [10.166, 5.298, 6.319], [0.86, 7.834, 9.976], [6.963, 2.756, 8.477], [8.442, 3.235, 9.314], [3.719, 9.525, 13.176], [1.742, 6.793, 5.547], [4.916, 8.79, 10.395], [8.683, 5.002, 6.925], [8.843, 0.615, 11.162], [6.066, 5.785, 12.565], [0.736, 8.845, 13.322], [5.403, 3.307, 6.519], [3.148, 7.397, 7.723], [1.824, 9.548, 8.048], [3.17, 6.574, 6.319], [3.683, 3.306, 8.497], [4.172, 9.455, 9.114], [4.85, 9.112, 14.273], [6.918, 5.086, 13.741], [8.775, 7.946, 10.902], [2.931, 3.616, 10.029], [5.008, 7.246, 10.054], [0.199, 6.823, 6.069], [8.494, 9.266, 6.641], [4.538, 7.1, 5.59], [6.724, 8.22, 5.069], [2.337, 2.741, 13.81], [3.696, 2.307, 16.221], [7.877, 6.436, 6.703], [0.592, 8.653, 8.635], [1.295, 3.64, 10.249], [10.077, 9.801, 9.118], [9.039, 0.436, 9.569], [10.254, 7.256, 11.009], [5.067, 8.363, 15.721], [7.638, 0.006, 8.879], [7.488, 8.487, 11.767], [5.376, 6.75, 15.523], [3.407, 5.007, 6.57], [8.854, 4.558, 8.498], [10.236, 5.707, 10.763], [5.357, 8.448, 6.008], [6.712, 7.275, 12.464], [4.016, 9.436, 6.35], [3.47, 2.639, 11.259], [8.147, 7.855, 5.859], [7.968, 3.675, 6.239], [6.979, 1.038, 6.532], [7.304, 10.127, 7.352], [3.578, 2.215, 12.828], [4.992, 5.671, 9.959], [8.761, 1.466, 13.78], [4.506, 4.257, 7.486], [0.11, 7.644, 7.471], [5.345, 5.358, 8.399], [8.042, 9.491, 12.938], [3.329, 9.028, 7.798], [9.567, 7.525, 5.091], [6.842, 2.643, 6.867], [6.077, 5.124, 11.057], [0.114, 10.263, 12.832], [4.017, 8.977, 11.705], [9.053, 0.254, 12.714], [3.513, 5.106, 10.304], [2.306, 8.867, 13.595], [6.422, 9.264, 10.807], [0.032, 4.196, 11.24], [0.346, 7.564, 12.468], [3.539, 0.611, 13.018], [10.273, 3.598, 23.929], [3.276, 9.442, 18.253], [8.549, 10.306, 18.501], [10.271, 10.288, 22.403], [5.022, 9.17, 22.116], [8.588, 7.857, 18.071], [5.055, 6.539, 19.839], [5.021, 6.448, 21.917], [5.022, 3.918, 22.107], [6.769, 3.598, 23.926], [1.995, 2.736, 18.445], [8.521, 9.173, 22.111], [5.191, 1.331, 19.732], [6.771, 5.036, 22.397], [10.274, 6.404, 23.869], [10.269, 1.154, 23.88], [6.762, 0.043, 20.271], [1.52, 9.168, 22.112], [10.25, 5.032, 19.888], [3.269, 5.578, 20.355], [1.52, 7.696, 23.5], [3.293, 0.382, 20.131], [3.447, 4.077, 17.44], [8.522, 3.923, 22.114], [7.52, 5.022, 17.824], [10.476, 8.612, 14.742], [10.14, 7.494, 20.047], [6.787, 9.136, 18.506], [5.029, 1.197, 21.919], [8.521, 6.45, 21.914], [3.268, 8.844, 23.931], [2.888, 4.911, 15.387], [4.691, 8.321, 19.119], [1.958, 8.118, 19.125], [7.215, 5.275, 15.695], [1.521, 2.449, 23.505], [8.475, 6.328, 19.427], [5.021, 7.697, 23.503], [1.856, 5.188, 18.097], [4.737, 3.038, 18.747], [10.273, 5.034, 22.397], [3.272, 6.401, 23.872], [1.526, 6.445, 21.914], [10.27, 8.845, 23.927], [3.271, 10.282, 22.402], [10.236, 9.028, 18.838], [6.77, 6.404, 23.871], [6.772, 8.846, 23.929], [8.522, 1.203, 21.919], [1.43, 1.275, 19.752], [1.523, 3.916, 22.11], [9.132, 2.485, 17.348], [3.272, 3.595, 23.928], [3.272, 5.034, 22.398], [8.52, 7.7, 23.499], [5.023, 2.45, 23.501], [3.274, 1.153, 23.872], [8.558, 1.342, 19.77], [1.517, 1.196, 21.922], [5.1, 0.12, 18.21], [4.89, 5.38, 18.216], [6.772, 10.288, 22.404], [0.228, 3.75, 18.023], [10.314, 10.488, 20.336], [6.678, 5.133, 20.246], [8.522, 2.45, 23.506], [1.326, 10.456, 18.261], [7.018, 2.54, 19.443], [6.776, 1.156, 23.88], [10.246, 2.465, 19.636], [8.489, 3.74, 15.279], [1.453, 6.323, 19.769], [2.118, 1.99, 15.451], [10.102, 6.946, 15.998], [6.327, 8.846, 16.604], [4.405, 5.456, 14.774], [5.4, 4.226, 15.835], [0.544, 5.957, 14.896], [9.999, 5.698, 17.303], [5.194, 2.539, 15.29], [1.683, 0.371, 15.533], [0.456, 4.194, 12.801], [6.912, 7.59, 19.853], [8.493, 1.94, 15.654], [8.427, 6.907, 15.406], [3.669, 8.623, 16.526], [0.929, 3.284, 15.933], [4.527, 5.777, 13.087], [6.277, 4.103, 18.798], [6.716, 1.704, 15.83], [1.345, 4.308, 14.382], [0.358, 9.926, 15.919], [9.379, 0.349, 15.992], [4.93, 2.665, 13.591], [0.402, 8.423, 16.981]]}, "structure_after_r2SCAN": {"cell_angstrom": [10.5, 10.5, 29.0], "elements": "O O O O O O Si Si O Si Si O Si Si O O O Si O O O O O Si O Si O O O O O O Si O O Si Si Si O Si O O O O Si O O O Si O O Si Si Si O Si O O O Si O Si O O O Si O O O Si O O O Hf O Hf O O Hf O O O O O Hf Hf O O O O O O Hf O Hf O O O O Hf O O O O O O Hf Hf Hf Hf O O Hf O O O Hf Hf O O O Hf O O O Hf Hf Hf O Hf O O O Hf Hf O O Hf O O O O O Hf Al W O Al O O O Al O O O W O O O O Al O Al Al O O O", "tags": "01001011010111000000111110000110010111011001010100001110001000111111111121122112221212221211211211112221111212112222212221212222212112111211211111111111111111111111111", "positions_angstrom": [[6.141, 8.973, 7.365], [8.966, 3.554, 10.832], [9.391, 1.949, 9.125], [10.166, 5.298, 6.319], [0.835, 7.849, 9.998], [6.963, 2.756, 8.477], [8.419, 3.228, 9.293], [3.552, 9.376, 13.06], [1.742, 6.793, 5.547], [4.883, 8.722, 10.364], [8.683, 5.002, 6.925], [8.805, 0.57, 11.14], [6.096, 5.596, 12.455], [0.609, 8.725, 13.296], [5.403, 3.307, 6.519], [3.148, 7.397, 7.723], [1.824, 9.548, 8.048], [3.17, 6.574, 6.319], [3.683, 3.306, 8.497], [4.172, 9.455, 9.114], [4.706, 8.995, 14.139], [6.99, 4.844, 13.558], [8.686, 7.811, 10.753], [2.906, 3.57, 9.992], [5.002, 7.182, 10.034], [0.199, 6.823, 6.069], [8.494, 9.266, 6.641], [4.538, 7.1, 5.59], [6.724, 8.22, 5.069], [2.262, 2.609, 13.678], [3.577, 2.186, 16.069], [7.877, 6.436, 6.703], [0.592, 8.653, 8.635], [1.272, 3.57, 10.196], [10.077, 9.801, 9.118], [9.039, 0.433, 9.551], [10.188, 7.186, 10.936], [4.924, 8.165, 15.525], [7.638, 0.006, 8.879], [7.444, 8.335, 11.69], [5.321, 6.573, 15.32], [3.407, 5.007, 6.57], [8.854, 4.558, 8.498], [10.291, 5.65, 10.649], [5.357, 8.448, 6.008], [6.693, 7.11, 12.397], [4.016, 9.436, 6.35], [3.439, 2.533, 11.163], [8.147, 7.855, 5.859], [7.968, 3.675, 6.239], [6.979, 1.038, 6.532], [7.304, 10.127, 7.352], [3.488, 2.035, 12.703], [4.962, 5.614, 9.943], [8.62, 1.289, 13.729], [4.506, 4.257, 7.486], [0.11, 7.644, 7.471], [5.345, 5.358, 8.399], [8.038, 9.311, 12.864], [3.329, 9.028, 7.798], [9.567, 7.525, 5.091], [6.842, 2.643, 6.867], [6.094, 4.991, 10.937], [0.06, 10.17, 12.807], [3.903, 8.828, 11.615], [8.992, 0.108, 12.651], [3.484, 5.055, 10.311], [2.186, 8.634, 13.48], [6.371, 9.193, 10.814], [0.002, 4.139, 11.157], [0.097, 7.472, 12.463], [3.286, 0.444, 12.867], [10.004, 3.439, 23.655], [3.077, 9.258, 17.98], [8.263, 10.166, 18.248], [10.002, 10.13, 22.13], [4.753, 9.012, 21.843], [8.32, 7.709, 17.84], [4.796, 6.393, 19.577], [4.752, 6.29, 21.643], [4.753, 3.76, 21.833], [6.5, 3.44, 23.653], [1.751, 2.575, 18.276], [8.252, 9.015, 21.837], [4.927, 1.18, 19.473], [6.502, 4.878, 22.124], [10.005, 6.246, 23.595], [10.0, 0.996, 23.607], [6.491, -0.095, 20.004], [1.251, 9.01, 21.838], [9.998, 4.876, 19.69], [3.018, 5.404, 20.09], [1.252, 7.538, 23.227], [3.025, 0.2, 19.861], [3.168, 3.931, 17.249], [8.253, 3.765, 21.841], [7.297, 4.852, 17.635], [10.424, 8.527, 14.759], [9.897, 7.334, 19.795], [6.526, 8.982, 18.304], [4.76, 1.039, 21.646], [8.252, 6.292, 21.641], [2.999, 8.686, 23.657], [2.796, 4.773, 15.241], [4.515, 8.212, 18.888], [1.862, 7.996, 19.022], [7.157, 5.104, 15.501], [1.252, 2.291, 23.232], [8.22, 6.15, 19.18], [4.752, 7.539, 23.23], [1.58, 5.045, 17.881], [4.467, 2.914, 18.554], [10.004, 4.876, 22.124], [3.003, 6.243, 23.599], [1.257, 6.287, 21.641], [10.001, 8.687, 23.654], [3.002, 10.124, 22.129], [9.882, 8.875, 18.617], [6.502, 6.246, 23.598], [6.503, 8.688, 23.656], [8.253, 1.044, 21.646], [1.177, 1.069, 19.494], [1.254, 3.758, 21.837], [8.896, 2.274, 17.386], [3.004, 3.437, 23.654], [3.003, 4.876, 22.124], [8.252, 7.542, 23.226], [4.754, 2.292, 23.228], [3.005, 0.995, 23.598], [8.328, 1.26, 19.436], [1.248, 1.038, 21.649], [4.813, 0.001, 17.93], [4.638, 5.244, 17.944], [6.503, 10.13, 22.131], [-0.024, 3.605, 17.929], [10.048, 10.332, 20.064], [6.393, 4.974, 19.993], [8.253, 2.292, 23.232], [0.998, 10.271, 17.919], [6.73, 2.391, 19.196], [6.507, 0.997, 23.606], [10.062, 2.331, 19.558], [8.47, 3.528, 15.249], [1.224, 6.221, 19.523], [2.031, 1.803, 15.28], [9.962, 6.792, 15.834], [6.141, 8.73, 16.398], [4.336, 5.26, 14.634], [5.364, 4.042, 15.608], [0.449, 5.79, 14.806], [9.725, 5.55, 17.152], [5.108, 2.337, 15.176], [1.764, 0.144, 15.427], [0.396, 4.111, 12.719], [6.669, 7.407, 19.612], [8.399, 1.743, 15.567], [8.315, 6.768, 15.162], [3.506, 8.292, 16.337], [0.835, 3.092, 15.781], [4.556, 5.53, 12.961], [6.002, 3.951, 18.549], [6.624, 1.49, 15.741], [1.268, 4.153, 14.266], [0.425, 9.804, 16.021], [9.44, 0.266, 15.928], [4.867, 2.358, 13.475], [0.294, 8.138, 16.945]]}, "run_times": ["melt and quench of 2 cells with the learned potential PET-MAD, 64 runs (167 atoms): 2,477 to 5,431 s each on 4 vCPUs (AMD EPYC, Intel Xeon).", "r²SCAN relaxation, 128 runs (167 atoms): 90 to 1,024 s each on 16 vCPUs (AMD EPYC, Intel Xeon).", "HSE06 single point, 4 runs (167 atoms): 403 to 511 s each on 16 vCPUs (AMD EPYC)."]}